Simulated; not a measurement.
{"defect": "a vacancy of O", "passivant": "2 F", "place": "2.2 Å into the amorphous InGaZnO₄ from interface 1, amorphous InGaZnO₄ under amorphous SiO₂", "stack": "amorphous SiO₂ on amorphous InGaZnO₄", "series": ["the passivants of one O vacancy (at O130, a vacancy of O) in a stack of amorphous SiO₂ on amorphous InGaZnO₄, by the passivant", "2 F at the O vacancy of amorphous InGaZnO₄ in a stack of amorphous SiO₂ on amorphous InGaZnO₄, by its depth at interface 1, amorphous InGaZnO₄ under amorphous SiO₂"], "model": "The clean cell has 245 atoms and is 11.0 × 11.0 Å in the plane. It repeats 14 Å of amorphous InGaZnO₄ and 12 Å of amorphous SiO₂, with no vacuum. The periodic stack has 14 Å of amorphous InGaZnO₄ and 12 Å of amorphous SiO₂, with two abrupt interfaces and no hydrogen. Both glasses were melted and quenched together, with walls to keep their cations from mixing, on the learned potential NEP89, and then annealed on the learned potential PET-MAD, while a restraint kept the layers from polarising along the normal. This one was chosen from 8 that r²SCAN relaxed, by their energies, gaps, built-in fields and odd coordinations. r²SCAN aged it by keeping whichever of 644 local disturbances lowered it, and relaxed its atoms and its period at a fixed area. The disorder of so small a cell leaves a built-in field of about 0.6 V/nm in the amorphous SiO₂, in r²SCAN. It is one model of many possible local structures.", "method": "Plane-wave PAW DFT in our DFT code, with waves that fade out about a cutoff of 510 eV and end at 561, the one k-point (¼, ¼, ¼) and 0.01 eV of Gaussian smearing. The meta-GGA r²SCAN and the screened hybrid HSE06 each relaxed all the atoms, at a fixed lattice. The learned potential PET-MAD, which knows no charge, relaxed 50 starts of the bare defect and 56 with the passivant, and proposed their forms. Rough neutral single points, and then the relaxed states' orbitals, suggested which charges could be stable with the Fermi level between about -0.4 and 4.2 eV on HSE06's scale below. No charge past ±4 was tried, nor past ±2 in a cell that differs from the clean one only by an O atom or an added H. r²SCAN relaxed the likeliest forms, and any that were built by rule, with the charge +2, +1 or 0 when bare and +2, +1 or 0 with the passivant. In each charge that the bare defect or the passivated one held, it also relaxed any new form among the lowest two that another learned potential found from those forms and 32 or more distortions. For the bare and the passivated defect that search had two rounds, whose starts and forms are counted together, repeats included. The second had more and other distortions, and handed up to twice as many forms to r²SCAN. In the end, in the model of the images, one Gaussian and its dipole were replaced, unless that gave a lower energy, by three Gaussian charges of either sign, at the defect's centre and 4 Å above and below it, which add up to its own and are fitted to the far atoms' potential. The forms were then ranked again. HSE06 relaxed the lowest of them, and further starts. Each charge's lowest state was then solved again with a free spin and a search for lower electronic states. A charge counts only if it stays at the defect, and its periodic images are removed by this study's own solution of Komsa and Pasquarello's model for layered dielectrics. The single points are only of the charges that HSE06 holds. So small a cell can't show a shallow level. A layer's band edges are calculated apart, in the same functional on a k-mesh, and lined up by the potential at its inner atoms. They are the bulk material's, and lack a thin layer's confinement, though a monolayer's are those of the lone sheet. A crystal's have r²SCAN's shift from spin–orbit coupling, which nothing else has, and a glass's lie in the tails of its bands. No energy has vibrations or temperature.", "known_errors": "Against 10 measured activation energies of H₂'s reaction with dangling bonds and of the H's loss, with zero-point terms, HSE06 was 0.35 eV off on average (16% of their size). That missed our marks, but beat predicting no change between like cases. The others' mean misses were: HISS 0.36 eV (17%), r²SCAN 0.39 eV (18%). At the Si and Ge of a channel, its barriers counted from H₂ in the gas were on average 0.33 eV too low (21%), and its energies to free an H atom 0.48 eV too high (18%). Some of the measured barriers count from H₂ dissolved in the oxide, which could move that first error by 0.1 eV (6%) either way. Those are all in Si, SiGe, SiC or SiO₂, and no other material's, passivant's or step's energy was checked. r²SCAN's anharmonic X–H stretches were on average 2.6% from 12 measured ones, some of them on free surfaces. That failed our check, as it did no better between like cases than predicting no change. Against 10 measured levels of dangling bonds at Si and SiC under SiO₂, HSE06 was 0.58 eV off on average (28% of the gap). That failed our check, as it did no better between like cases than predicting no change. On Si its +1/0 levels were on average 0.31 eV too low (28%), and its 0/−1 levels 0.13 eV too high (12%). On SiC those of a C adatom over a second-layer C, which may not be the measured centre, were 2.01 eV too high (62%). Against 46 measured levels of main-group defects in bulk crystals, placed in the middle of such stacks' channels, HSE06 gave a value for 43, and was 0.13 eV off on average (7% of the gap). That missed our marks, but beat predicting no change between like cases. Against 24 measured levels of transition metals placed likewise, HSE06 was 0.18 eV off on average (13% of the gap). That passed our check. Against 9 measured levels in insulators, which are less surely assigned, HSE06 gave a value for 7, and was 0.54 eV off on average (8% of the insulator's calculated gap), mostly too low. That missed our marks, but beat predicting no change between like cases. Against 36 measured valence offsets at insulators, HSE06 was 0.73 eV off on average (36% of their size), mostly too low. That missed our marks, but beat predicting no change between like cases. HSE06's isotropic hyperfine couplings were a median of 22% from 9 measured ones. That missed our marks, but beat predicting no change between like cases. This stack's HSE06 barrier for holes from amorphous InGaZnO₄ into amorphous SiO₂, as a mean over its interfaces, is 0.81 eV (51%) under one laboratory's measurement. A 4×4 k-mesh moved r²SCAN's formation energies of seven defects by up to 0.03 eV (about 1%) in a stack on Si that is 12 Å wide, and a Si vacancy's by 0.18 eV (about 5%) in one of 11 Å. The search for forms had one round unless the method says two, and it can miss a lower one, above all in a glass. After one round, a harder search put some charge over 0.1 eV lower in r²SCAN in 18 of 70 random defects, by 0.55 eV on average (19% of those formation energies) and up to 1.3. After two, a third round did so in 8 of 50 others, by 0.47 eV on average (23% of those formation energies) and up to 1.0. A state with fewer than two unpaired electrons had our DFT code's light search for lower electronic states, and its standard one lowered none of 180 such states. In 139 defects, VASP's r²SCAN levels on the same structures differed by 0.02 eV on average (0.8% of the first layer's HSE06 gap). In 73 cases drawn at random, a wider search from another seed found a passivated form over 0.1 eV lower in r²SCAN for 21, by up to 3.44 eV (74% of its binding energy). In 69 cases, VASP's r²SCAN binding energy on the same structures differed by 0.03 eV on average (0.5%).", "notes": ["The lone interstitial: In HSE06's charge −1 it brings the new bonds Ga4–O225, In37–F246, Zn45–O140, Zn47–O231, Zn48–O114 and Zn48–F246. Charge +1 is lower in part of the gap, with holes in a new bond between two of the stack's anions beside the F. At the valence edge only the ion is used, since such a glass can trap holes in that way by itself.", "Bare: No vacancy was annealed. An ionic glass can close up around an ionised one, so charge +2 may reach lower forms, which would raise its levels. In two bulk cells of amorphous IGZO, anneals gained 0.5 to 0.9 eV, though much of that may have been the glass's own ageing.", "Bare: A level within about 1 eV of an edge of amorphous InGaZnO₄ may be that of a carrier which the glass traps by itself, beside the defect.", "Bare: At a level outside the gap of amorphous InGaZnO₄, one of the two charges would in time give its carrier to those bands. It stays at the defect here, since this thin cell's gap is wider or its own atoms hold it.", "With the passivant: Other charges were tried only in r²SCAN, which gave none that HSE06 took up. This cell can't show a shallow level."], "conventions": "Edges, levels and orbitals count from each functional's own valence edge of amorphous InGaZnO₄, where that layer comes nearest to the bare defect, though a lone interstitial inside that layer counts from the edge at its own place. A built-in field makes that edge vary with depth, which moves any energy that changes the charge. A binding energy is what it takes to remove the passivant, and a reaction energy is negative where passivation gives energy off. An energy at an edge or at mid-gap has the Fermi level there in amorphous InGaZnO₄, and each defect in its lowest held charge. Atoms keep their numbers in the clean stack, added ones follow those, and z runs across the layers. Each near atom is at its periodic image nearest the defect, so a bond may cross the cell's edge. An IAO charge is an atom's charge in our DFT code's intrinsic atomic orbitals.", "band_edges_eV": {"HSE06": {"amorphous InGaZnO₄": {"valence": 0.0, "conduction": 2.62}, "amorphous SiO₂": {"valence": -0.37, "conduction": 7.1}}, "HISS": {"amorphous InGaZnO₄": {"valence": 0.0, "conduction": 3.55}, "amorphous SiO₂": {"valence": -0.5, "conduction": 8.04}}, "TASK": {"amorphous InGaZnO₄": {"valence": 0.0, "conduction": 2.47}, "amorphous SiO₂": {"valence": -0.57, "conduction": 7.93}}, "r²SCAN": {"amorphous InGaZnO₄": {"valence": 0.0, "conduction": 1.51}, "amorphous SiO₂": {"valence": -0.38, "conduction": 5.98}}}, "binding_energy_eV": {"against 2 free F atoms": {"with both in charge 0": {"HSE06": 9.12, "HISS": 9.43, "r²SCAN": 9.72}, "at the valence edge": {"HSE06": 4.25, "HISS": 3.39, "r²SCAN": 6.84}, "at mid-gap": {"HSE06": 6.87, "HISS": 6.94, "r²SCAN": 8.35}, "at the conduction edge": {"HSE06": 9.12, "HISS": 9.43, "r²SCAN": 9.72}}, "against 2 separate atoms of interstitial F, as found at one place 5.1 Å into the amorphous InGaZnO₄": {"at the valence edge, with that as the fluoride ion": {"HSE06": 2.99, "r²SCAN": 2.95}, "at mid-gap, with that as the fluoride ion": {"HSE06": 2.99, "r²SCAN": 2.95}, "at the conduction edge, with that as the fluoride ion": {"HSE06": 2.61, "r²SCAN": 2.81}, "at mid-gap, with that in its lowest charge, which in HSE06 is +1": {"HSE06": 2.18, "r²SCAN": 2.95}}}, "reaction_energy_at_mid-gap_eV": {"exchanging atoms with F₂ molecules": {"HSE06": -5.32, "HISS": -5.64, "r²SCAN": -6.64}, "from 2 HF, giving off H₂": {"HSE06": 0.49, "HISS": 0.44, "r²SCAN": -1.0}}, "effect on the gap of amorphous InGaZnO₄": {"bare, it has a deep level in the gap; with the passivant, it is neutral across the gap": ["HSE06", "HISS", "r²SCAN"]}, "lowest_held_charges_as_the_Fermi_level_rises_through_that_gap": {"bare": {"HSE06": ["+2", "0"], "HISS": ["+2", "0"], "TASK": ["+2", "0"], "r²SCAN": ["+2", "0"]}, "passivated": {"HSE06": ["0"], "HISS": ["0"], "r²SCAN": ["0"]}}, "charge_transition_levels_eV": {"bare": {"+2/+1, which are never the lowest together in HSE06": {"HSE06": 3.03, "HISS": 3.73, "TASK": 2.04, "r²SCAN": 1.91}, "+2/0": {"HSE06": 2.43, "HISS": 3.02, "TASK": 1.57, "r²SCAN": 1.44}, "+1/0, which are never the lowest together in HSE06": {"HSE06": 1.83, "HISS": 2.31, "TASK": 1.1, "r²SCAN": 0.96}}, "passivated": "No deep level was found."}, "agreement_of_the_functionals": {"spread_of_the_binding_energy_at_mid-gap": "1.48 eV, or 22% of HSE06's binding energy", "all_give_the_reaction_with_the_elements_one_sign": true, "all_give_one_effect_on_the_gap": true}, "bare_at_mid-gap_in_HSE06": [{"charge": "+2", "net_spin_moment_mu_B": 0, "atoms": [{"atom": "Ga14", "bonds_angstrom": {"O61": 1.782, "O123": 1.813, "O72": 1.862, "O203": 1.898}, "bond_angles_degrees": [99.3, 101.5, 104.3, 111.2, 115.6, 120.9], "iao_charge": 1.07, "iao_charge_in_the_clean_stack": 1.07}, {"atom": "Zn56", "bonds_angstrom": {"O63": 1.903, "O67": 1.95, "O194": 1.988, "O105": 2.111}, "bond_angles_degrees": [74.8, 80.0, 101.4, 101.7, 153.6, 168.1], "iao_charge": 1.54, "iao_charge_in_the_clean_stack": 1.55}, {"atom": "In36", "bonds_angstrom": {"O209": 2.076, "O66": 2.076, "O243": 2.111, "O63": 2.123, "O85": 2.177}, "iao_charge": 1.26, "iao_charge_in_the_clean_stack": 1.23}, {"atom": "Ga5", "bonds_angstrom": {"O221": 1.842, "O224": 1.861, "O69": 1.887, "O72": 1.909}, "bond_angles_degrees": [92.5, 101.6, 108.8, 109.4, 111.4, 127.2], "iao_charge": 1.08, "iao_charge_in_the_clean_stack": 1.07}, {"atom": "O203", "bonds_angstrom": {"Ga14": 1.898, "Ga9": 1.903, "Zn49": 1.949}, "bond_angles_degrees": [105.9, 114.2, 139.5], "iao_charge": -0.92, "iao_charge_in_the_clean_stack": -0.91}, {"atom": "In25", "bonds_angstrom": {"O188": 2.057, "O83": 2.061, "O202": 2.08, "O123": 2.133, "O184": 2.144}, "iao_charge": 1.19, "iao_charge_in_the_clean_stack": 1.19}], "distances_across_the_defect_angstrom": {"Zn56–In36": 3.42, "Ga14–Zn56": 4.39, "Ga14–In36": 4.82}, "new_bonds_angstrom": {"Ga14–O203": 1.9, "Zn52–O179": 2.27}, "broken_bonds_angstrom": {"Ga5–O203": 2.65, "In25–O203": 2.73}, "largest_move_of_a_host_atom_angstrom": {"within 5 Å": 1.14, "beyond": 0.48}, "included_correction_for_periodic_images_eV": 0.4}], "passivated_in_HSE06": [{"charge": "0", "net_spin_moment_mu_B": 0, "atoms": [{"atom": "F246", "bonds_angstrom": {"Ga14": 1.905, "Zn56": 2.037}, "bond_angles_degrees": [116.4], "iao_charge": -0.59}, {"atom": "F247", "bonds_angstrom": {"Ga14": 1.96, "In36": 2.334}, "bond_angles_degrees": [126.8], "iao_charge": -0.53}, {"atom": "Ga14", "bonds_angstrom": {"O123": 1.844, "O61": 1.874, "F246": 1.905, "O72": 1.917, "F247": 1.96}, "iao_charge": 1.16, "iao_charge_in_the_clean_stack": 1.07}, {"atom": "Zn56", "bonds_angstrom": {"O63": 1.928, "O67": 1.968, "F246": 2.037, "O194": 2.073, "O105": 2.195}, "iao_charge": 1.56, "iao_charge_in_the_clean_stack": 1.55}, {"atom": "In36", "bonds_angstrom": {"O209": 2.08, "O243": 2.107, "O63": 2.127, "O66": 2.178, "O85": 2.196, "F247": 2.334}, "iao_charge": 1.26, "iao_charge_in_the_clean_stack": 1.23}], "distances_across_the_defect_angstrom": {"Zn56–In36": 3.3, "Ga14–Zn56": 3.35, "Ga14–In36": 3.84}, "new_bonds_angstrom": {"Ga14–F246": 1.9, "Ga14–F247": 1.96, "In36–F247": 2.33, "Zn49–O61": 2.27, "Zn56–F246": 2.04}, "largest_move_of_a_host_atom_angstrom": {"within 5 Å": 0.56, "beyond": 0.14}, "included_correction_for_periodic_images_eV": 0.0, "near_atoms_angstrom": {"F247": [0.82, -0.02, -0.51], "F246": [-1.33, -0.19, 0.71], "Ga14": [-0.61, -1.35, -0.62], "Zn56": [0.02, 0.84, 1.84], "O67": [-0.82, 2.37, 0.93], "O123": [-0.7, -2.65, 0.69], "In37": [-0.1, 2.66, -0.99], "O63": [1.9, 1.25, 1.73], "In36": [2.87, -0.26, 0.59], "O61": [-2.24, -1.17, -1.52], "O243": [1.74, -1.57, 1.8], "O72": [0.49, -2.21, -1.93], "O194": [-1.7, 1.05, 2.97], "O105": [0.22, -0.45, 3.6], "Ga11": [-3.62, -0.38, -0.51], "Ga1": [-2.66, 2.09, 1.72], "O85": [3.08, -2.16, -0.49], "O65": [-3.67, 1.36, 0.26], "Ga19": [2.34, -2.39, -2.17], "Si149": [-1.42, -0.26, 3.89], "O209": [3.99, 0.9, -0.72], "In30": [-2.36, -2.85, 2.02], "O176": [-3.84, -1.45, 1.22], "O66": [4.81, -0.26, 1.58]}}], "higher_forms_with_the_passivant": {"charge 0": {"HSE06": [{"eV_higher": 0.08, "net_spin_moment_mu_B": 0, "new_bonds_angstrom": {"Ga9–O231": 2.24, "Ga14–F247": 1.82, "In26–O202": 2.36, "In36–F246": 2.21, "In37–F246": 2.21, "Zn49–O61": 2.04, "Zn56–F247": 2.04}, "broken_bonds_angstrom": {"In30–O202": 2.99, "Zn49–O178": 2.75}}], "r²SCAN": [{"eV_higher": 0.08, "net_spin_moment_mu_B": 0, "new_bonds_angstrom": {"Ga9–O231": 2.22, "Ga14–F247": 1.83, "In26–O202": 2.41, "In36–F246": 2.21, "In37–F246": 2.21, "Zn49–O61": 2.03, "Zn56–F247": 2.05}, "broken_bonds_angstrom": {"In30–O202": 2.9, "Zn49–O178": 2.74}}, {"eV_higher": 0.21, "net_spin_moment_mu_B": 0, "new_bonds_angstrom": {"Ga9–O128": 2.27, "Ga14–F246": 1.97, "Ga14–F247": 1.95, "In36–F246": 2.29, "In37–F247": 2.22, "Zn49–O61": 2.0, "Zn52–O188": 2.23, "Zn56–F246": 2.17}, "broken_bonds_angstrom": {"Zn49–O178": 2.73}}, {"eV_higher": 0.77, "net_spin_moment_mu_B": 0, "new_bonds_angstrom": {"Ga14–F246": 1.88, "In36–F246": 2.4, "Zn52–F247": 1.92, "Zn56–F247": 2.01}}]}}, "charges_tried_and_not_held_with_the_passivant": {"r²SCAN": {"+2": "a hole lay in the stack's own filled states, wholly or in part", "+1": "the charge or a change of bonds went elsewhere in the stack"}}, "run_times": ["r²SCAN relaxation in our DFT code, 58 runs (244 to 246 atoms): 84 to 851 s each on 16 vCPUs (AMD EPYC, Intel Xeon).", "search of the defect's forms with the learned potential PET-MAD, 6 runs (244 to 246 atoms): 175 to 525 s each on 16 vCPUs (AMD EPYC, Intel Xeon).", "r²SCAN single point with a search for lower states in our DFT code, 9 runs (244 to 246 atoms): 126 to 544 s each on 16 vCPUs (AMD EPYC).", "r²SCAN rough single points on the proposed forms in our DFT code, 12 runs (244 to 246 atoms): 44 to 151 s each on 16 vCPUs (AMD EPYC, Intel Xeon).", "relaxations with a learned potential, and not DFT, 14 runs (244 to 246 atoms): 4 to 21 s each on one shared H100.", "HSE06 relaxation in our DFT code, 8 runs (244 to 246 atoms): 15 to 39 s each on one H200.", "HSE06 single point with a search for lower states in our DFT code, 6 runs (244 to 246 atoms): 34 to 49 s each on one H200.", "HSE06 relaxation in our DFT code, 3 runs (244 to 246 atoms): 17 to 43 s each on one H100.", "HSE06 single point with a search for lower states in our DFT code, 2 runs (244 atoms): 36 to 61 s each on one H100.", "HISS single point with a search for lower states in our DFT code, 5 runs (244 to 246 atoms): 49 to 65 s each on one H200.", "TASK single point with a search for lower states in our DFT code, 4 runs (244 to 245 atoms): 119 to 222 s each on 16 vCPUs (AMD EPYC, Intel Xeon)."]}